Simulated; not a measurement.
{"material": "amorphous SiO₂/largely crystalline HfO₂ with an oxide layer of 50% Ca and 50% Mg", "family": "dipole layers between amorphous silica and largely crystalline hafnia", "design": {"dopant": "Mg", "codopant": "Ca", "share": 50}, "added_cations_1e14_per_cm2": {"Ca": 3.63, "Mg": 3.63}, "method": "Learned potentials made this structure. NEP89 quenched the two films, and PET-MAD relaxed them, and then, with every mass set to 25 u, melted the middle of the stack at 5000 K, held it at 3200 K for 4.5 ps, cooled it to 1400 K in 9 ps and then to 100 K, and relaxed it. r²SCAN at 500 eV (PAW, Γ point, dipole correction) then relaxed it for up to 12 steps, towards 0.12 eV/Å. Atoms tagged 0 stayed where the potentials put them, and those tagged 2 moved as one body. The undoped stacks' and crystalline oxides' values were calculated beforehand in the DFT code, with the same PAW files. A threshold shift is the vacuum step of a blank, which is the same stack with a layer of HfO₂, less this stack's.", "check_against_measurements": "This method missed its check: for six elements, differences between mean shifts were 0.32 V off, where 0.25 was allowed and predicting no change gives 0.44. That supports a large change's direction, and not its size. The other quantities are unchecked. No measured shift was compared for Ca.", "limits": "There is no silicon channel, gate metal or fixed charge, and the layer was put at the interface by hand. The potentials have no explicit long-range electrostatics. PET-MAD's energies favour large dipoles more than r²SCAN's do, so it probably exaggerates differences between layers. The slab's free faces can set its gap. The melt's height is fixed by an assumed volume for each oxide, which the added thickness mostly repeats.", "note": "This is one small glass. Its step scatters from glass to glass by 0.6 to 1.2 V, depending on the layer, so only the mean of many is a prediction. A state's shares are as the DFT code divides it among the atoms, and another division would give other shares.", "zero_of_the_shifts": "The blank only adds HfO₂ to HfO₂, which should shift nothing, yet its vacuum step lies 0.26 ± 0.05 V from that of the stack with no layer, for an unknown cause. So the zero of these shifts is unsure by about that much, and those from the blank were mostly more negative than the measured ones.", "threshold_shift_of_all_cells_V": {"mean": -0.598, "standard_error": 0.076, "cells": 128, "mean_from_the_stack_with_no_layer": -0.333}, "r2SCAN": {"vacuum_step_hafnia_less_silica_eV": -1.524, "slab_gap_eV": 4.221, "highest_filled_state_shares": {"Si": 0.04, "O": 0.94, "Hf": 0.01, "Ca": 0.0, "Mg": 0.01}, "lowest_empty_state_shares": {"Si": 0.0, "O": 0.4, "Hf": 0.59, "Ca": 0.0, "Mg": 0.01}, "threshold_shift_V": -0.02, "largest_force_left_eV_per_angstrom": 0.071, "dopants": {"Ca": {"effective_coordination_number": 4.78, "oxygen_bond_angstrom": 2.352, "share_of_its_oxygens_on_Si": 0.44, "share_of_its_oxygens_on_Hf": 0.89}, "Mg": {"effective_coordination_number": 4.08, "oxygen_bond_angstrom": 1.988, "share_of_its_oxygens_on_Si": 0.36, "share_of_its_oxygens_on_Hf": 0.64}}, "Si_O_Si_bridges": 41, "oxygens_on_one_Si": 14, "O_O_bonds": 0}, "structure_from_the_learned_potentials": {"cell_angstrom": [10.5, 10.5, 28.0], "elements": "Si O Si Si Si O O O O Si O O Si O O O O O Si O O Si O O Si Si O Si O Si O O O O Si O O Si O Si O O O Si Si O Si Si Si O Si O O O Si O O O O O O O O Si O O O O O Si O O Hf O Hf O O O O O O Hf O O O Hf Hf O Hf O O Hf Hf Hf O O Hf O Hf O O Hf Hf Hf O Hf O O O Hf O O Hf Hf Hf O O O O O O Hf O O Hf O O O O O O O O O O Hf O O Hf Hf O O O O Ca O Mg O Ca O O O Mg O O Mg O Ca Mg Ca", "tags": "0000100111000100000111001101100111011011100001101100001110011011110010002212121222122121222221112111211221222211221221211221112222211111121111111111111111111111", "positions_angstrom": [[8.664, 9.329, 6.043], [10.185, 8.838, 5.982], [7.684, 6.596, 5.896], [7.259, 2.282, 8.322], [8.774, 8.039, 11.334], [2.057, 10.131, 5.964], [5.978, 1.662, 7.529], [2.163, 5.957, 10.961], [1.192, 0.606, 12.575], [2.707, 2.327, 8.942], [9.453, 3.037, 5.05], [3.985, 9.291, 7.44], [4.941, 5.082, 6.07], [0.248, 0.768, 8.549], [10.035, 4.465, 7.299], [1.264, 8.725, 8.028], [8.048, 9.364, 7.563], [1.68, 3.224, 8.096], [7.469, 8.053, 8.363], [3.713, 0.53, 11.84], [3.514, 7.388, 9.264], [0.687, 4.579, 13.784], [6.226, 5.941, 5.553], [8.746, 0.332, 5.433], [5.157, 4.306, 8.995], [3.649, 6.421, 10.557], [8.416, 2.32, 7.207], [9.456, 0.753, 9.595], [4.1, 3.106, 9.12], [5.539, 1.998, 5.983], [4.389, 0.881, 5.712], [10.19, 7.139, 11.187], [9.812, 9.606, 9.852], [7.918, 1.095, 9.222], [3.386, 0.126, 6.754], [2.098, 1.956, 10.407], [0.232, 5.002, 9.636], [2.026, 5.938, 5.917], [8.676, 9.444, 12.148], [5.163, 10.49, 11.37], [6.681, 3.651, 9.009], [6.88, 1.986, 5.06], [7.811, 8.13, 5.295], [4.512, 8.522, 8.741], [0.859, 4.606, 8.213], [9.579, 1.623, 10.919], [6.072, 3.699, 15.768], [1.22, 8.806, 6.407], [0.563, 5.783, 10.998], [4.784, 5.278, 10.241], [9.922, 4.499, 5.67], [8.8, 5.603, 5.274], [1.813, 5.718, 7.518], [5.887, 7.891, 8.222], [2.189, 0.582, 11.348], [1.856, 5.57, 14.273], [5.578, 9.637, 12.756], [4.932, 5.23, 7.673], [3.539, 5.602, 5.451], [1.931, 9.866, 10.265], [7.351, 4.684, 15.543], [0.9, 5.006, 5.153], [4.96, 9.494, 10.046], [0.788, 9.785, 9.134], [7.869, 7.971, 9.932], [7.83, 7.047, 12.298], [4.967, 3.49, 5.759], [1.839, 7.519, 5.664], [2.324, 7.56, 16.358], [8.409, 1.913, 5.636], [7.998, 6.759, 7.511], [3.024, 1.074, 7.997], [6.189, 5.238, 21.425], [7.3, 3.488, 21.134], [4.563, 10.342, 18.811], [10.022, 10.486, 20.937], [5.853, 3.261, 17.356], [7.631, 1.739, 22.948], [4.218, 7.174, 11.83], [4.822, 1.735, 22.9], [10.021, 3.481, 20.932], [3.524, 10.485, 22.523], [0.305, 4.658, 12.193], [2.052, 10.484, 21.131], [7.302, 10.49, 21.135], [2.057, 7.121, 18.319], [0.937, 1.735, 21.414], [6.241, 5.294, 19.339], [0.939, 8.735, 21.416], [2.38, 8.736, 22.946], [2.38, 1.738, 22.939], [8.776, 3.485, 22.521], [0.939, 5.234, 21.415], [10.463, 3.361, 18.466], [8.701, 2.232, 18.846], [5.595, 10.362, 17.103], [6.19, 8.739, 21.423], [3.596, 5.865, 18.179], [9.436, 6.52, 18.9], [8.927, 1.75, 13.575], [4.773, 10.488, 20.94], [5.174, 6.957, 18.758], [0.726, 6.803, 15.454], [8.776, 10.488, 22.523], [7.633, 5.236, 22.95], [3.59, 2.897, 17.165], [10.074, 1.736, 22.893], [4.823, 5.237, 22.899], [2.051, 6.985, 21.132], [6.186, 1.738, 21.424], [0.555, 0.178, 16.402], [3.526, 1.448, 18.501], [3.525, 6.984, 22.524], [3.522, 3.485, 22.523], [0.154, 10.389, 18.256], [10.019, 6.984, 20.933], [4.823, 8.735, 22.896], [8.085, 7.323, 17.826], [2.38, 5.235, 22.945], [8.732, 9.963, 18.048], [6.237, 1.591, 19.387], [8.779, 6.986, 22.524], [7.633, 8.742, 22.95], [0.715, 1.61, 19.204], [7.117, 3.443, 18.899], [0.811, 5.337, 19.292], [4.772, 6.986, 20.94], [10.074, 5.233, 22.889], [4.772, 3.486, 20.941], [2.052, 3.487, 21.128], [10.075, 8.731, 22.892], [10.068, 7.928, 14.535], [0.762, 8.624, 19.152], [6.148, 8.85, 19.302], [3.542, 8.527, 18.772], [7.097, 8.938, 17.11], [8.795, 4.69, 18.6], [7.301, 6.989, 21.14], [8.758, 3.195, 14.969], [5.939, 7.715, 12.538], [0.747, 3.012, 14.122], [9.752, 2.767, 16.537], [1.672, 3.385, 17.225], [0.156, 6.642, 17.328], [5.297, 0.52, 14.911], [9.848, 5.086, 14.637], [1.286, 1.919, 15.747], [6.709, 2.376, 15.042], [9.578, 10.02, 14.342], [3.338, 1.682, 15.715], [7.597, 9.188, 15.276], [6.25, 1.126, 11.311], [0.083, 2.148, 12.441], [5.631, 7.461, 16.931], [5.789, 6.973, 14.227], [8.02, 0.865, 11.962], [4.567, 4.194, 15.528], [4.132, 6.393, 15.523], [7.894, 0.547, 19.324], [8.001, 6.808, 14.733]]}, "structure_after_r2SCAN": {"cell_angstrom": [10.5, 10.5, 28.0], "elements": "Si O Si Si Si O O O O Si O O Si O O O O O Si O O Si O O Si Si O Si O Si O O O O Si O O Si O Si O O O Si Si O Si Si Si O Si O O O Si O O O O O O O O Si O O O O O Si O O Hf O Hf O O O O O O Hf O O O Hf Hf O Hf O O Hf Hf Hf O O Hf O Hf O O Hf Hf Hf O Hf O O O Hf O O Hf Hf Hf O O O O O O Hf O O Hf O O O O O O O O O O Hf O O Hf Hf O O O O Ca O Mg O Ca O O O Mg O O Mg O Ca Mg Ca", "tags": "0000100111000100000111001101100111011011100001101100001110011011110010002212121222122121222221112111211221222211221221211221112222211111121111111111111111111111", "positions_angstrom": [[8.664, 9.329, 6.043], [10.185, 8.838, 5.982], [7.684, 6.596, 5.896], [7.259, 2.282, 8.322], [8.853, 8.013, 11.293], [2.057, 10.131, 5.964], [5.978, 1.662, 7.529], [2.242, 5.968, 11.003], [1.211, 0.509, 12.546], [2.71, 2.327, 8.942], [9.453, 3.037, 5.05], [3.985, 9.291, 7.44], [4.941, 5.082, 6.07], [0.246, 0.755, 8.54], [10.035, 4.465, 7.299], [1.264, 8.725, 8.028], [8.048, 9.364, 7.563], [1.68, 3.224, 8.096], [7.469, 8.053, 8.363], [3.742, 0.482, 11.848], [3.532, 7.386, 9.285], [0.817, 4.509, 13.744], [6.226, 5.941, 5.553], [8.746, 0.332, 5.433], [5.164, 4.305, 8.992], [3.724, 6.435, 10.585], [8.416, 2.32, 7.207], [9.449, 0.736, 9.577], [4.1, 3.111, 9.125], [5.539, 1.998, 5.983], [4.389, 0.881, 5.712], [10.3, 7.182, 11.117], [9.82, 9.593, 9.853], [7.913, 1.079, 9.204], [3.386, 0.126, 6.754], [2.122, 1.924, 10.415], [0.288, 5.004, 9.65], [2.026, 5.938, 5.917], [8.676, 9.407, 12.121], [5.2, 10.468, 11.366], [6.688, 3.652, 9.003], [6.88, 1.986, 5.06], [7.811, 8.13, 5.295], [4.512, 8.522, 8.741], [0.859, 4.606, 8.213], [9.584, 1.605, 10.899], [6.208, 3.596, 15.718], [1.22, 8.806, 6.407], [0.642, 5.799, 10.997], [4.826, 5.273, 10.244], [9.922, 4.499, 5.67], [8.8, 5.603, 5.274], [1.813, 5.718, 7.518], [5.887, 7.891, 8.222], [2.23, 0.53, 11.333], [2.019, 5.47, 14.211], [5.648, 9.62, 12.744], [4.932, 5.23, 7.673], [3.539, 5.602, 5.451], [1.96, 9.843, 10.233], [7.488, 4.583, 15.517], [0.9, 5.006, 5.153], [4.978, 9.506, 10.026], [0.792, 9.781, 9.13], [7.883, 7.957, 9.927], [7.986, 6.965, 12.259], [4.967, 3.49, 5.759], [1.839, 7.519, 5.664], [2.516, 7.537, 16.255], [8.409, 1.913, 5.636], [7.998, 6.759, 7.511], [3.024, 1.074, 7.997], [6.27, 5.086, 21.348], [7.382, 3.336, 21.058], [4.748, 10.26, 18.712], [10.103, 10.334, 20.86], [5.978, 3.143, 17.298], [7.713, 1.587, 22.872], [4.364, 7.188, 11.826], [4.904, 1.583, 22.824], [10.102, 3.329, 20.856], [3.606, 10.333, 22.447], [0.365, 4.678, 12.18], [2.134, 10.332, 21.055], [7.384, 10.338, 21.058], [2.238, 7.046, 18.196], [1.019, 1.583, 21.337], [6.356, 5.164, 19.264], [1.02, 8.583, 21.34], [2.462, 8.584, 22.87], [2.461, 1.586, 22.863], [8.858, 3.333, 22.445], [1.02, 5.082, 21.338], [10.587, 3.237, 18.411], [8.825, 2.115, 18.791], [5.729, 10.219, 16.981], [6.271, 8.587, 21.346], [3.735, 5.75, 18.053], [9.63, 6.396, 18.776], [9.038, 1.684, 13.546], [4.854, 10.336, 20.864], [5.315, 6.838, 18.679], [0.93, 6.76, 15.351], [8.858, 10.336, 22.447], [7.715, 5.084, 22.874], [3.715, 2.819, 17.082], [10.156, 1.584, 22.816], [4.905, 5.085, 22.823], [2.132, 6.833, 21.056], [6.268, 1.586, 21.347], [0.721, 0.061, 16.328], [3.683, 1.34, 18.394], [3.607, 6.832, 22.448], [3.604, 3.333, 22.447], [0.289, 10.259, 18.164], [10.101, 6.832, 20.856], [4.904, 8.583, 22.82], [8.358, 7.242, 17.64], [2.461, 5.083, 22.869], [8.866, 9.888, 17.951], [6.361, 1.416, 19.299], [8.86, 6.834, 22.448], [7.714, 8.59, 22.874], [0.831, 1.463, 19.128], [7.252, 3.321, 18.832], [0.913, 5.17, 19.223], [4.853, 6.834, 20.863], [10.156, 5.082, 22.813], [4.853, 3.334, 20.865], [2.133, 3.335, 21.052], [10.156, 8.579, 22.816], [10.255, 7.843, 14.404], [0.851, 8.463, 19.058], [6.295, 8.705, 19.223], [3.699, 8.426, 18.677], [7.272, 8.833, 17.008], [8.911, 4.581, 18.491], [7.382, 6.837, 21.064], [8.888, 3.113, 14.936], [6.118, 7.708, 12.502], [0.896, 2.936, 14.031], [9.889, 2.636, 16.477], [1.798, 3.263, 17.178], [0.388, 6.476, 17.212], [5.342, 0.464, 14.834], [10.004, 4.995, 14.636], [1.417, 1.826, 15.672], [6.826, 2.279, 14.979], [9.749, 9.934, 14.22], [3.458, 1.614, 15.625], [7.798, 9.051, 15.187], [6.272, 1.12, 11.304], [0.153, 2.09, 12.383], [5.845, 7.307, 16.869], [5.963, 6.912, 14.158], [8.036, 0.848, 11.981], [4.71, 4.104, 15.464], [4.321, 6.306, 15.454], [8.069, 0.424, 19.295], [8.178, 6.708, 14.704]]}, "run_times": ["melt and quench of 2 cells with the learned potential PET-MAD, 64 runs (160 atoms): 2,110 to 10,808 s each on 4 vCPUs (AMD EPYC, Intel Xeon).", "r²SCAN relaxation, 128 runs (160 atoms): 82 to 822 s each on 16 vCPUs (AMD EPYC, Intel Xeon).", "HSE06 single point, 4 runs (160 atoms): 378 to 899 s each on 16 vCPUs (AMD EPYC, Intel Xeon)."]}